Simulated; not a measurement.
{"formula": "Ba3Ge2B6O16", "space_group": "P-1", "property": "phonon spectrum", "method": {"name": "harmonic phonons by finite displacements in r²SCAN", "program": "The DFT code for the forces and phonopy 4.13 for the interpolation, with our own scripts for the force constants and sums", "known_error": "In our tests of r²SCAN on insulators without moments, the highest optical frequency at Γ, without any longitudinal shift, was typically 1.3% from the measured one (91 crystals) and the entropy at 298 K 1.2% (62), with nine in ten within about 6 and 4%, but one soft polar mode was 30% too low."}, "notes": ["The force constants are from frozen waves at 8 distinct wavevectors, on a superlattice that is at least 10 Å across.", "The LO–TO splitting is from Born charges and ε∞ found by perturbation theory with r²SCAN.", "The optical frequencies at Γ are without the shift of the longitudinal modes.", "The sums over the modes are given whether or not the crystal survives to each temperature, and leave out anharmonicity and thermal expansion.", "An instability between the calculated wavevectors could be missed, as could a weak one to a uniform strain.", "The Debye temperature is that of a Debye spectrum with the same mean frequency, and can lie far from the usual one, which rests on the sound waves.", "The dispersion's lines are in the reciprocal axes of the conventional cell, and run from Γ up to the wave that doubles the primitive cell. A point with * is interpolated, which is least sure for the lowest branches, and can make a real mode imaginary. At ζ = 0 the longitudinal modes have their shift for that direction.", "Wavevectors q are in the reciprocal axes of the conventional cell.", "The remaining notes are on the crystal's structure and ground state.", "The gap in r²SCAN is typically 20 to 30% too narrow, by our tests."], "values": {"has_imaginary_modes": false, "highest_frequency_cm-1": 1439, "optical_frequencies_at_gamma_cm-1": [65, 66, 79, 87, 91, 93, 106, 107, 111, 121, 123, 138, 153, 157, 164, 183, 190, 212, 212, 234, 245, 248, 260, 271, 284, 295, 308, 310, 318, 320, 363, 368, 386, 395, 413, 418, 455, 458, 511, 525, 547, 548, 583, 589, 606, 615, 644, 652, 678, 719, 749, 750, 761, 765, 779, 782, 821, 823, 840, 852, 852, 855, 872, 877, 883, 914, 952, 991, 1002, 1018, 1041, 1059, 1079, 1095, 1229, 1244, 1371, 1372], "highest_longitudinal_frequency_at_gamma_cm-1": 1429, "frequencies_at_zone_boundary_cm-1": {"q = (0, 1/2, 0)": [32, 57, 70, 73, 74, 76, 80, 86, 97, 97, 104, 115, 123, 127, 136, 154, 161, 161, 187, 193, 214, 214, 233, 248, 252, 270, 271, 286, 298, 313, 318, 322, 322, 351, 365, 385, 393, 408, 417, 458, 463, 511, 526, 546, 549, 581, 591, 606, 613, 644, 654, 695, 715, 748, 750, 755, 774, 780, 783, 822, 835, 842, 850, 855, 857, 873, 877, 885, 917, 955, 992, 1001, 1032, 1059, 1063, 1093, 1119, 1228, 1256, 1369, 1375], "q = (0, 0, 1/2)": [43, 51, 61, 66, 66, 83, 85, 86, 102, 102, 107, 117, 120, 121, 141, 146, 164, 175, 184, 205, 207, 216, 226, 243, 248, 263, 267, 283, 289, 297, 314, 320, 333, 368, 378, 382, 395, 415, 416, 450, 462, 512, 523, 552, 555, 579, 590, 615, 619, 646, 649, 682, 712, 746, 756, 762, 766, 781, 784, 825, 826, 830, 840, 849, 851, 883, 890, 895, 950, 974, 982, 1020, 1040, 1051, 1082, 1083, 1095, 1228, 1280, 1372, 1372], "q = (1/2, 0, 0)": [51, 66, 78, 84, 87, 89, 93, 100, 110, 111, 113, 116, 142, 152, 164, 167, 173, 190, 206, 206, 229, 231, 249, 251, 257, 265, 271, 279, 282, 292, 294, 317, 319, 342, 360, 375, 390, 426, 431, 458, 463, 498, 522, 548, 557, 577, 585, 606, 617, 639, 647, 676, 706, 732, 753, 761, 771, 779, 795, 821, 830, 851, 854, 868, 868, 875, 892, 920, 924, 980, 1002, 1015, 1035, 1041, 1062, 1066, 1076, 1226, 1236, 1382, 1439], "q = (0, 1/2, 1/2)": [52, 56, 63, 63, 80, 81, 87, 89, 95, 98, 104, 123, 124, 129, 135, 149, 167, 171, 188, 212, 212, 214, 230, 241, 248, 261, 268, 285, 293, 293, 313, 319, 334, 363, 373, 376, 393, 409, 421, 451, 457, 515, 522, 549, 552, 583, 584, 611, 623, 646, 651, 689, 714, 747, 752, 754, 775, 782, 789, 826, 830, 837, 840, 848, 852, 883, 890, 899, 930, 976, 986, 1034, 1041, 1045, 1053, 1087, 1096, 1223, 1264, 1369, 1375], "q = (1/2, 1/2, 1/2)": [62, 75, 82, 84, 84, 89, 92, 96, 104, 104, 112, 134, 140, 154, 154, 179, 182, 193, 197, 211, 224, 230, 234, 238, 248, 264, 264, 283, 284, 298, 306, 307, 317, 354, 364, 377, 384, 424, 444, 456, 460, 496, 518, 548, 552, 579, 585, 609, 621, 639, 646, 680, 710, 738, 746, 751, 772, 782, 784, 819, 829, 847, 855, 862, 872, 890, 896, 910, 920, 1000, 1005, 1025, 1028, 1033, 1054, 1068, 1074, 1226, 1238, 1396, 1414], "q = (1/2, 0, 1/2)": [63, 65, 80, 80, 83, 92, 93, 101, 107, 108, 114, 133, 134, 153, 157, 174, 181, 194, 194, 208, 211, 225, 238, 248, 256, 257, 267, 287, 290, 298, 303, 307, 318, 356, 369, 375, 390, 425, 432, 458, 460, 496, 519, 550, 554, 575, 589, 614, 619, 639, 644, 673, 716, 736, 749, 763, 765, 779, 783, 821, 827, 849, 854, 866, 870, 885, 890, 907, 926, 1001, 1004, 1024, 1029, 1044, 1046, 1066, 1077, 1227, 1238, 1381, 1435], "q = (1/2, 1/2, 0)": [68, 71, 74, 82, 88, 89, 89, 98, 104, 108, 113, 114, 146, 148, 162, 171, 174, 197, 209, 224, 224, 231, 246, 250, 256, 264, 265, 277, 280, 294, 295, 313, 317, 342, 358, 377, 387, 429, 431, 463, 464, 500, 518, 541, 556, 581, 585, 605, 616, 637, 648, 686, 705, 736, 740, 751, 779, 783, 794, 824, 831, 848, 857, 866, 868, 877, 889, 916, 926, 976, 1007, 1028, 1030, 1046, 1054, 1068, 1071, 1224, 1238, 1395, 1417]}, "dispersion_cm-1": {"(ζ, 0, 0)": {"ζ = 0": [0, 0, 0, 65, 66, 79, 87, 91, 94, 106, 108, 112, 121, 136, 141, 153, 157, 171, 183, 190, 212, 213, 239, 247, 248, 261, 271, 288, 295, 310, 316, 318, 338, 364, 368, 387, 395, 413, 419, 455, 462, 511, 526, 547, 549, 583, 589, 606, 615, 643, 652, 679, 719, 749, 750, 761, 765, 782, 782, 823, 825, 852, 852, 855, 867, 877, 883, 914, 952, 957, 999, 1002, 1018, 1042, 1059, 1079, 1095, 1229, 1244, 1372, 1428], "ζ = 1/4*": [44, 51, 71, 79, 82, 87, 91, 94, 101, 107, 110, 118, 127, 148, 159, 160, 165, 183, 194, 198, 212, 221, 231, 246, 254, 258, 278, 283, 292, 298, 302, 321, 329, 354, 365, 379, 393, 418, 426, 456, 461, 506, 523, 545, 557, 582, 588, 605, 616, 640, 650, 677, 712, 737, 753, 762, 767, 780, 792, 816, 830, 851, 852, 867, 871, 877, 889, 916, 930, 971, 1001, 1016, 1019, 1040, 1059, 1076, 1083, 1227, 1240, 1377, 1434], "ζ = 1/2": [51, 66, 78, 84, 87, 89, 93, 100, 110, 111, 113, 116, 142, 152, 164, 167, 173, 190, 206, 206, 229, 231, 249, 251, 257, 265, 271, 279, 282, 292, 294, 317, 319, 342, 360, 375, 390, 426, 431, 458, 463, 498, 522, 548, 557, 577, 585, 606, 617, 639, 647, 676, 706, 732, 753, 761, 771, 779, 795, 821, 830, 851, 854, 868, 868, 875, 892, 920, 924, 980, 1002, 1015, 1035, 1041, 1062, 1066, 1076, 1226, 1236, 1382, 1439]}, "(0, ζ, 0)": {"ζ = 0": [0, 0, 0, 66, 68, 79, 90, 91, 93, 106, 108, 118, 121, 125, 146, 153, 157, 167, 183, 190, 212, 225, 234, 248, 249, 271, 272, 284, 295, 310, 312, 318, 322, 364, 368, 390, 395, 413, 419, 455, 461, 511, 528, 547, 549, 584, 589, 607, 615, 643, 653, 679, 719, 749, 754, 761, 771, 781, 782, 823, 833, 843, 852, 854, 855, 874, 877, 883, 914, 952, 991, 1002, 1028, 1051, 1079, 1095, 1118, 1229, 1256, 1372, 1372], "ζ = 1/4*": [22, 35, 53, 64, 75, 80, 86, 86, 94, 99, 105, 117, 123, 130, 141, 154, 159, 163, 187, 189, 213, 220, 234, 247, 251, 269, 273, 286, 296, 312, 314, 319, 322, 359, 367, 387, 394, 410, 418, 457, 462, 511, 527, 546, 549, 582, 590, 606, 614, 644, 653, 686, 718, 748, 754, 755, 773, 781, 782, 823, 834, 842, 851, 855, 855, 873, 878, 884, 915, 953, 991, 1002, 1030, 1052, 1074, 1094, 1119, 1228, 1256, 1370, 1374], "ζ = 1/2": [32, 57, 70, 73, 74, 76, 80, 86, 97, 97, 104, 115, 123, 127, 136, 154, 161, 161, 187, 193, 214, 214, 233, 248, 252, 270, 271, 286, 298, 313, 318, 322, 322, 351, 365, 385, 393, 408, 417, 458, 463, 511, 526, 546, 549, 581, 591, 606, 613, 644, 654, 695, 715, 748, 750, 755, 774, 780, 783, 822, 835, 842, 850, 855, 857, 873, 877, 885, 917, 955, 992, 1001, 1032, 1059, 1063, 1093, 1119, 1228, 1256, 1369, 1375]}, "(0, 0, ζ)": {"ζ = 0": [0, 0, 0, 66, 69, 79, 89, 91, 94, 106, 108, 119, 121, 123, 150, 153, 157, 165, 183, 190, 212, 214, 236, 247, 248, 266, 271, 290, 295, 309, 310, 318, 336, 363, 368, 386, 395, 413, 419, 455, 458, 511, 525, 547, 549, 589, 591, 614, 615, 643, 652, 679, 719, 749, 750, 761, 765, 780, 782, 822, 823, 840, 852, 855, 855, 877, 882, 883, 952, 983, 991, 1002, 1039, 1056, 1079, 1085, 1095, 1229, 1280, 1372, 1372], "ζ = 1/4*": [26, 38, 51, 64, 74, 78, 80, 86, 96, 105, 109, 117, 120, 122, 138, 155, 166, 175, 183, 193, 212, 215, 221, 245, 249, 263, 277, 289, 290, 300, 309, 317, 341, 359, 375, 387, 394, 413, 418, 451, 461, 512, 524, 549, 552, 584, 591, 614, 617, 644, 651, 681, 715, 747, 754, 761, 764, 780, 785, 821, 825, 836, 847, 850, 854, 880, 887, 889, 951, 980, 983, 1013, 1040, 1053, 1080, 1085, 1095, 1228, 1280, 1372, 1372], "ζ = 1/2": [43, 51, 61, 66, 66, 83, 85, 86, 102, 102, 107, 117, 120, 121, 141, 146, 164, 175, 184, 205, 207, 216, 226, 243, 248, 263, 267, 283, 289, 297, 314, 320, 333, 368, 378, 382, 395, 415, 416, 450, 462, 512, 523, 552, 555, 579, 590, 615, 619, 646, 649, 682, 712, 746, 756, 762, 766, 781, 784, 825, 826, 830, 840, 849, 851, 883, 890, 895, 950, 974, 982, 1020, 1040, 1051, 1082, 1083, 1095, 1228, 1280, 1372, 1372]}}, "density_of_states": {"bin_width_cm-1": 100, "percent_of_modes": [10, 14, 13, 9, 5, 7, 6, 9, 10, 4, 8, 0, 2, 2, 1]}, "mean_frequency_cm-1": 533, "mean_frequency_by_element_cm-1": {"Ba": 100, "Ge": 309, "B": 848, "O": 524}, "debye_temperature_of_the_mean_frequency_K": 1022, "widest_gap_cm-1": 102, "branch_groups": [{"branches": 37, "range_cm-1": [0, 396], "kinetic_energy_percent": {"O": 57, "Ba": 24, "Ge": 13}}, {"branches": 4, "range_cm-1": [407, 467], "kinetic_energy_percent": {"O": 84, "B": 11}}, {"branches": 2, "range_cm-1": [496, 528], "kinetic_energy_percent": {"O": 89}}, {"branches": 2, "range_cm-1": [541, 560], "kinetic_energy_percent": {"O": 83, "B": 10}}, {"branches": 2, "range_cm-1": [574, 595], "kinetic_energy_percent": {"O": 79, "B": 19}}, {"branches": 2, "range_cm-1": [605, 624], "kinetic_energy_percent": {"O": 82, "B": 15}}, {"branches": 2, "range_cm-1": [637, 654], "kinetic_energy_percent": {"O": 89}}, {"branches": 1, "range_cm-1": [673, 695], "kinetic_energy_percent": {"O": 52, "B": 45}}, {"branches": 1, "range_cm-1": [705, 720], "kinetic_energy_percent": {"O": 61, "B": 35}}, {"branches": 6, "range_cm-1": [732, 796], "kinetic_energy_percent": {"O": 62, "B": 32}}, {"branches": 18, "range_cm-1": [811, 1121], "kinetic_energy_percent": {"O": 51, "B": 47}}, {"branches": 1, "range_cm-1": [1223, 1229], "kinetic_energy_percent": {"B": 67, "O": 32}}, {"branches": 1, "range_cm-1": [1236, 1284], "kinetic_energy_percent": {"B": 68, "O": 32}}, {"branches": 2, "range_cm-1": [1369, 1439], "kinetic_energy_percent": {"B": 72, "O": 28}}], "zero_point_energy_meV_per_atom": 99.1, "vibrational_free_energy_meV_per_atom": {"50 K": 99, "100 K": 97, "200 K": 89, "298 K": 76, "600 K": 4, "1000 K": -140}, "vibrational_entropy_J_per_K_mol_atoms": {"50 K": 1.5, "100 K": 4.6, "200 K": 10.7, "298 K": 16.0, "600 K": 28.8, "1000 K": 40.2}, "isochoric_heat_capacity_J_per_K_mol_atoms": {"50 K": 2.9, "100 K": 6.4, "200 K": 11.5, "298 K": 15.2, "600 K": 21.0, "1000 K": 23.3}, "isochoric_specific_heat_at_298_K_J_per_g_K": 0.467, "mean_on_site_force_constant_N_per_m": {"Ba": 99, "Ge": 623, "B": 524, "O": 350}, "rms_displacement_along_one_axis_at_298_K_Å": {"Ba": 0.089, "Ge": 0.069, "B": 0.077, "O": 0.097}, "rms_displacement_along_one_axis_at_0_K_Å": {"Ba": 0.038, "Ge": 0.035, "B": 0.052, "O": 0.058}, "rms_displacement_by_axis_at_298_K_Å": {"Ba": {"a": 0.09, "b": 0.086, "c": 0.089}, "Ge": {"a": 0.066, "b": 0.077, "c": 0.065}, "B": {"a": 0.078, "b": 0.078, "c": 0.074}, "O": {"a": 0.095, "b": 0.099, "c": 0.098}}}, "structure": {"cell": {"a": 5.107, "b": 7.649, "c": 8.636, "alpha": 77.4, "beta": 77.34, "gamma": 88.23}, "sites": [["Ba", "1a", 0, 0, 0], ["Ba", "2i", 0.1185, 0.5788, 0.7406], ["Ge", "2i", 0.2708, 0.1696, 0.558], ["B", "2i", 0.3093, 0.7559, 0.2948], ["B", "2i", 0.4604, 0.3044, 0.9729], ["B", "2i", 0.4702, 0.0918, 0.2464], ["O", "2i", 0.0178, 0.7178, 0.3717], ["O", "2i", 0.1944, 0.3221, 0.9956], ["O", "2i", 0.2673, 0.1765, 0.3556], ["O", "2i", 0.2899, 0.9555, 0.6783], ["O", "2i", 0.3668, 0.9392, 0.2034], ["O", "2i", 0.3707, 0.6333, 0.1805], ["O", "2i", 0.4129, 0.7749, 0.9027], ["O", "2i", 0.4604, 0.7031, 0.4261]], "relaxed_in": "r²SCAN", "starting_structure": "a measured one from the Crystallography Open Database"}, "ground_state": {"method": "r²SCAN", "program": "dft", "energy_above_hull_meV_per_atom": 0, "magnetic_order": "none"}, "notes_on_the_results": {"notes": ["The zone's boundary is listed only where a wave doubles the cell. The softest mode there has 41% of its kinetic energy on Ba, 33% on O and 20% on Ge. O moves furthest."]}, "run_times": {"this_property": ["r²SCAN single point, 379 runs: from 8 s (27 atoms, 48 k-points) to 42 s (54 atoms, 24 k-points) on 16 vCPUs, summing to 2.1 h.", "r²SCAN DFPT permittivity and Born charges with their ground state (27 atoms, 36 k-points, further k-points of its own for the field's response): 12 s on 16 vCPUs (AMD EPYC).", "phonopy, phonon spectrum and thermal properties from given force constants (27 atoms): 13 s on 4 vCPUs (AMD EPYC).", "phonopy, phonon density of states from given force constants (27 atoms): 6 s on 4 vCPUs (AMD EPYC).", "phonopy, phonon dispersion from given force constants (27 atoms): 2 s on 4 vCPUs (AMD EPYC).", "Together these used 34 vCPU-hours."]}}